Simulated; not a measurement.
{"material": "amorphous SiO₂/largely crystalline HfO₂ with an oxide layer of 75% Ti and 25% Dy", "family": "dipole layers between amorphous silica and largely crystalline hafnia", "design": {"dopant": "Dy", "codopant": "Ti", "share": 75}, "added_cations_1e14_per_cm2": {"Dy": 1.81, "Ti": 5.44}, "method": "Learned potentials made this structure. NEP89 quenched the two films, and PET-MAD relaxed them, and then, with every mass set to 25 u, melted the middle of the stack at 5000 K, held it at 3200 K for 4.5 ps, cooled it to 1400 K in 9 ps and then to 100 K, and relaxed it. r²SCAN in our DFT code at 500 eV (PAW, Γ point, dipole correction) then relaxed it for up to 12 steps, towards 0.12 eV/Å. Atoms tagged 0 stayed where the potentials put them, and those tagged 2 moved as one body. The undoped stacks' and crystalline oxides' values were calculated beforehand in our DFT code, with the same PAW files. A threshold shift is the vacuum step of a blank, which is the same stack with a layer of HfO₂, less this stack's. The learned potential is poor for open 4f shells, so it melted Y in place of Dy, and only the DFT relaxation tells the two apart. There Dy is trivalent, with its 4f electrons held in the core, so their levels are left out of the gap.", "check_against_measurements": "This method missed its check: for six elements, differences between mean shifts were 0.32 V off, where 0.25 was allowed and predicting no change gives 0.44. That supports a large change's direction, and not its size. The other quantities are unchecked. Measured with Dy alone, in other stacks: about −0.25 V from a 1 nm cap, of which an unknown share reached the interface (Van Elshocht et al., Journal of Vacuum Science and Technology B 27, 209, 2009). Measured with Ti alone, in other stacks: about +0.25 V for 1 nm of its oxide (Maeng et al., Applied Physics Letters 96, 082905, 2010).", "limits": "There is no silicon channel, gate metal or fixed charge, and the layer was put at the interface by hand. The potentials have no explicit long-range electrostatics. PET-MAD's energies favour large dipoles more than r²SCAN's do, so it probably exaggerates differences between layers. The slab's free faces can set its gap. The melt's height is fixed by an assumed volume for each oxide, which the added thickness mostly repeats.", "note": "This is one small glass. Its step scatters from glass to glass by 0.6 to 1.2 V, depending on the layer, so only the mean of many is a prediction. A state's shares are as our DFT code divides it among the atoms, and another division would give other shares.", "caution": "Some of these results are doubtful; see the notes after them.", "zero_of_the_shifts": "The blank only adds HfO₂ to HfO₂, which should shift nothing, yet its vacuum step lies 0.26 ± 0.05 V from that of the stack with no layer, for an unknown cause. So the zero of these shifts is unsure by about that much, and those from the blank were mostly more negative than the measured ones. This layer's mean shift is negative from the blank and positive from the stack with no layer, so the calculation doesn't show which way it moves a threshold.", "threshold_shift_of_all_cells_V": {"mean": -0.011, "standard_error": 0.064, "cells": 127, "mean_from_the_stack_with_no_layer": 0.257}, "r2SCAN": {"vacuum_step_hafnia_less_silica_eV": -1.593, "slab_gap_eV": 2.91, "highest_filled_state_shares": {"O": 0.95, "Si": 0.0, "Hf": 0.05, "Ti": 0.0, "Dy": 0.0}, "lowest_empty_state_shares": {"O": 0.23, "Si": 0.01, "Hf": 0.02, "Ti": 0.74, "Dy": 0.0}, "threshold_shift_V": 0.254, "largest_force_left_eV_per_angstrom": 0.1, "dopants": {"Dy": {"effective_coordination_number": 5.22, "oxygen_bond_angstrom": 2.279, "share_of_its_oxygens_on_Si": 0.64, "share_of_its_oxygens_on_Hf": 0.36}, "Ti": {"effective_coordination_number": 4.36, "oxygen_bond_angstrom": 1.867, "share_of_its_oxygens_on_Si": 0.55, "share_of_its_oxygens_on_Hf": 0.27}}, "Si_O_Si_bridges": 40, "oxygens_on_one_Si": 16, "O_O_bonds": 0}, "structure_from_the_learned_potentials": {"cell_angstrom": [10.5, 10.5, 29.0], "elements": "O Si O O O O Si O O O Si O O O Si O O Si O Si O Si O O O Si O Si Si O Si Si O O O O Si O O O O O Si O O O O O Si Si Si Si O O O O O O O O Si O O Si Si Si O O Si O Si O Hf O O O Hf Hf Hf O O O Hf Hf O O O Hf Hf O O Hf O O O O Hf O O Hf Hf Hf O O O O O O Hf O Hf O O O O O Hf O Hf Hf O Hf O Hf O O O O O O Hf O Hf O O O O O Hf Hf O O O O O Ti Ti Ti Ti O Ti O O O O O Dy O O Ti O O O O O O Dy", "tags": "10101111011001011011101010001011110111000010000100101010010000010110110022222221112212211212111112211222112221112121212121212121221122121211121111111111111111111111111", "positions_angstrom": [[7.278, 0.703, 15.564], [9.276, 6.598, 8.739], [0.829, 10.136, 9.794], [2.996, 5.014, 5.022], [7.323, 2.194, 11.272], [9.801, 8.418, 11.04], [8.432, 3.235, 11.908], [0.48, 10.243, 12.386], [1.563, 6.036, 6.753], [8.801, 6.195, 10.203], [10.202, 9.952, 10.953], [9.256, 2.443, 7.306], [2.486, 1.594, 8.746], [9.387, 10.226, 14.378], [8.118, 1.306, 7.196], [8.858, 0.27, 10.596], [4.748, 7.773, 10.577], [5.619, 5.34, 8.293], [3.091, 0.433, 11.027], [1.907, 0.839, 9.993], [9.345, 2.692, 13.157], [3.418, 9.474, 7.276], [2.996, 3.156, 12.687], [8.483, 7.932, 8.221], [4.778, 0.663, 14.524], [4.455, 5.193, 5.725], [5.246, 6.572, 5.362], [1.819, 4.564, 6.089], [8.084, 9.834, 15.241], [4.248, 5.209, 7.383], [5.688, 0.858, 15.919], [0.456, 3.407, 10.23], [5.267, 2.224, 16.596], [7.679, 4.573, 12.465], [0.328, 7.123, 8.685], [5.584, 6.14, 12.56], [0.398, 9.762, 13.962], [1.264, 4.476, 11.099], [0.644, 3.569, 8.594], [4.739, 2.2, 7.439], [10.146, 8.079, 6.311], [4.772, 8.794, 6.7], [9.165, 7.049, 11.516], [6.522, 4.073, 7.774], [7.016, 1.912, 6.162], [3.622, 9.763, 8.879], [6.17, 6.789, 7.821], [6.134, 10.452, 10.45], [5.922, 2.996, 6.683], [5.887, 7.631, 6.447], [7.413, 0.94, 10.215], [8.675, 8.676, 6.795], [10.462, 2.402, 16.23], [8.685, 10.321, 6.844], [0.999, 1.965, 10.747], [0.257, 4.085, 5.986], [2.465, 3.141, 6.611], [7.818, 7.269, 12.344], [2.119, 8.528, 7.129], [7.323, 1.287, 8.61], [10.026, 3.853, 7.44], [3.101, 0.407, 6.543], [5.366, 3.873, 5.423], [4.885, 6.238, 11.081], [0.922, 7.451, 7.192], [7.12, 5.981, 13.07], [3.495, 5.489, 11.245], [9.201, 5.213, 7.84], [2.511, 4.586, 12.14], [5.609, 5.37, 9.897], [3.167, 1.871, 7.291], [7.318, 8.254, 5.957], [9.597, 2.432, 22.448], [8.242, 9.436, 23.909], [2.991, 5.932, 23.919], [8.242, 5.932, 23.91], [9.61, 5.931, 22.442], [6.94, 4.18, 23.548], [9.61, 9.434, 22.44], [1.498, 6.141, 19.677], [9.309, 9.494, 20.343], [6.779, 7.881, 18.094], [1.695, 7.682, 23.549], [6.947, 7.683, 23.54], [3.985, 5.989, 20.304], [8.183, 0.696, 21.958], [5.792, 2.434, 23.977], [0.098, 2.342, 18.289], [8.007, 7.726, 19.836], [2.934, 4.175, 21.968], [8.719, 6.154, 16.896], [1.687, 0.684, 23.556], [0.58, 8.174, 14.284], [4.093, 9.424, 20.298], [9.334, 5.733, 20.235], [8.583, 8.862, 16.435], [5.433, 9.463, 18.666], [0.539, 2.432, 23.978], [5.462, 4.18, 22.164], [5.267, 2.376, 18.642], [2.571, 4.266, 19.764], [4.357, 5.933, 22.446], [0.214, 4.18, 22.166], [5.802, 5.938, 23.968], [6.518, 0.706, 18.425], [9.32, 2.473, 20.226], [2.946, 7.685, 21.964], [5.461, 0.686, 22.164], [4.345, 2.434, 22.455], [3.933, 0.573, 18.359], [2.63, 0.734, 19.874], [4.007, 2.397, 20.289], [5.803, 9.431, 23.97], [9.33, 0.655, 18.373], [5.472, 7.684, 22.152], [9.673, 7.709, 18.638], [6.94, 0.685, 23.547], [6.733, 2.426, 20.184], [4.357, 9.434, 22.448], [0.109, 9.519, 18.696], [2.983, 2.435, 23.937], [2.717, 7.789, 19.763], [8.184, 4.174, 21.96], [7.898, 4.059, 19.921], [0.55, 5.936, 23.973], [1.495, 9.491, 20.178], [2.991, 9.436, 23.92], [1.514, 2.433, 19.872], [0.213, 0.687, 22.165], [2.932, 0.696, 21.969], [5.283, 5.938, 18.607], [6.84, 9.385, 20.141], [1.689, 4.18, 23.555], [8.234, 2.434, 23.928], [6.556, 4.025, 18.277], [0.224, 7.683, 22.155], [6.819, 5.968, 19.93], [8.197, 7.685, 21.955], [7.958, 0.711, 19.873], [10.314, 5.756, 18.478], [1.351, 0.621, 18.049], [0.549, 9.43, 23.971], [7.958, 3.484, 15.522], [4.207, 7.703, 18.339], [6.909, 8.787, 14.653], [7.438, 7.341, 16.209], [7.567, 4.632, 16.788], [4.533, 9.591, 10.544], [5.023, 9.21, 14.207], [7.416, 6.172, 14.643], [9.673, 3.284, 14.905], [6.128, 5.904, 16.707], [10.182, 6.239, 12.46], [9.388, 3.511, 10.617], [1.694, 8.421, 17.868], [1.122, 4.207, 18.202], [2.789, 9.761, 16.539], [9.044, 4.051, 18.163], [5.198, 9.892, 16.549], [0.621, 6.319, 13.956], [4.05, 4.244, 18.419], [10.398, 4.974, 14.961], [2.135, 5.56, 13.412], [3.696, 8.45, 14.966], [4.466, 9.563, 12.533], [1.648, 0.072, 14.652], [3.059, 1.086, 13.095]]}, "structure_after_r2SCAN": {"cell_angstrom": [10.5, 10.5, 29.0], "elements": "O Si O O O O Si O O O Si O O O Si O O Si O Si O Si O O O Si O Si Si O Si Si O O O O Si O O O O O Si O O O O O Si Si Si Si O O O O O O O O Si O O Si Si Si O O Si O Si O Hf O O O Hf Hf Hf O O O Hf Hf O O O Hf Hf O O Hf O O O O Hf O O Hf Hf Hf O O O O O O Hf O Hf O O O O O Hf O Hf Hf O Hf O Hf O O O O O O Hf O Hf O O O O O Hf Hf O O O O O Ti Ti Ti Ti O Ti O O O O O Dy O O Ti O O O O O O Dy", "tags": "10101111011001011011101010001011110111000010000100101010010000010110110022222221112212211212111112211222112221112121212121212121221122121211121111111111111111111111111", "positions_angstrom": [[6.513, 0.836, 15.103], [9.276, 6.598, 8.739], [0.72, 10.216, 9.761], [2.996, 5.014, 5.022], [7.211, 2.196, 11.248], [9.728, 8.407, 11.066], [8.3, 3.283, 11.805], [0.208, 10.394, 12.323], [1.563, 6.036, 6.753], [8.736, 6.203, 10.183], [10.059, 9.952, 10.868], [9.256, 2.443, 7.306], [2.486, 1.594, 8.746], [8.698, 10.337, 13.981], [8.118, 1.306, 7.196], [8.715, 0.226, 10.525], [4.752, 7.734, 10.339], [5.619, 5.34, 8.293], [2.96, 0.421, 11.108], [1.878, 0.847, 9.982], [9.256, 2.843, 13.066], [3.418, 9.474, 7.276], [2.659, 3.448, 12.754], [8.483, 7.932, 8.221], [3.989, 0.693, 14.108], [4.455, 5.193, 5.725], [5.246, 6.572, 5.362], [1.819, 4.564, 6.089], [7.426, 10.004, 14.934], [4.248, 5.209, 7.383], [4.919, 1.001, 15.47], [0.371, 3.456, 10.215], [4.499, 2.359, 16.164], [7.522, 4.616, 12.346], [0.328, 7.123, 8.685], [5.342, 6.086, 12.443], [-0.216, 9.948, 13.862], [0.992, 4.634, 11.086], [0.644, 3.569, 8.594], [4.739, 2.2, 7.439], [10.146, 8.079, 6.311], [4.772, 8.794, 6.7], [8.979, 7.072, 11.512], [6.522, 4.073, 7.774], [7.016, 1.912, 6.162], [3.622, 9.763, 8.879], [6.17, 6.789, 7.821], [6.024, 10.458, 10.488], [5.922, 2.996, 6.683], [5.887, 7.631, 6.447], [7.288, 0.936, 10.202], [8.675, 8.676, 6.795], [9.921, 2.588, 16.022], [8.685, 10.321, 6.844], [1.044, 2.056, 10.782], [0.257, 4.085, 5.986], [2.465, 3.141, 6.611], [7.577, 7.295, 12.257], [2.119, 8.528, 7.129], [7.323, 1.287, 8.61], [10.026, 3.853, 7.44], [3.101, 0.407, 6.543], [5.366, 3.873, 5.423], [4.7, 6.246, 10.959], [0.922, 7.451, 7.192], [6.865, 5.989, 12.952], [3.229, 5.655, 11.138], [9.201, 5.213, 7.84], [2.234, 4.857, 12.124], [5.462, 5.282, 9.882], [3.167, 1.871, 7.291], [7.318, 8.254, 5.957], [8.724, 2.653, 22.113], [7.369, 9.657, 23.574], [2.118, 6.153, 23.584], [7.368, 6.152, 23.575], [8.737, 6.152, 22.106], [6.067, 4.4, 23.213], [8.736, 9.654, 22.105], [0.701, 6.343, 19.415], [8.457, 9.741, 20.004], [6.107, 8.24, 17.748], [0.822, 7.902, 23.214], [6.074, 7.903, 23.205], [3.181, 6.178, 19.948], [7.31, 0.917, 21.623], [4.919, 2.655, 23.642], [-0.687, 2.555, 18.085], [7.204, 7.95, 19.521], [2.06, 4.395, 21.632], [7.994, 6.391, 16.758], [0.814, 0.905, 23.221], [-0.009, 8.387, 14.242], [3.249, 9.659, 19.959], [8.488, 5.934, 19.922], [8.013, 9.176, 16.197], [4.643, 9.687, 18.355], [-0.334, 2.653, 23.643], [4.589, 4.4, 21.829], [4.465, 2.59, 18.222], [1.788, 4.456, 19.458], [3.484, 6.153, 22.111], [-0.659, 4.4, 21.83], [4.929, 6.158, 23.633], [5.722, 0.912, 18.074], [8.468, 2.698, 19.921], [2.073, 7.905, 21.629], [4.588, 0.907, 21.829], [3.472, 2.654, 22.12], [3.147, 0.762, 17.996], [1.823, 0.92, 19.541], [3.192, 2.616, 19.908], [4.93, 9.652, 23.635], [8.523, 0.898, 18.066], [4.599, 7.905, 21.817], [8.924, 7.908, 18.433], [6.067, 0.906, 23.212], [5.884, 2.684, 19.773], [3.484, 9.655, 22.113], [-0.723, 9.733, 18.374], [2.11, 2.656, 23.602], [1.896, 7.995, 19.431], [7.311, 4.394, 21.624], [7.065, 4.301, 19.538], [-0.323, 6.156, 23.637], [0.656, 9.683, 19.874], [2.118, 9.656, 23.585], [0.691, 2.623, 19.638], [-0.66, 0.907, 21.83], [2.059, 0.917, 21.634], [4.448, 6.096, 18.204], [5.991, 9.604, 19.852], [0.816, 4.4, 23.22], [7.361, 2.655, 23.592], [5.765, 4.266, 17.798], [-0.649, 7.904, 21.82], [5.982, 6.194, 19.51], [7.324, 7.905, 21.62], [7.126, 0.943, 19.536], [9.547, 5.957, 18.199], [0.563, 0.817, 17.806], [-0.324, 9.65, 23.636], [7.488, 3.646, 15.258], [3.449, 7.925, 18.008], [6.289, 8.827, 14.499], [6.776, 7.624, 16.036], [6.88, 4.9, 16.341], [4.449, 9.532, 10.546], [4.295, 9.191, 14.106], [7.006, 6.143, 14.552], [9.262, 3.596, 14.779], [5.4, 6.286, 16.359], [9.883, 6.237, 12.54], [9.279, 3.448, 10.507], [0.897, 8.59, 17.596], [0.355, 4.398, 17.964], [2.044, 9.925, 16.319], [8.289, 4.237, 17.843], [4.46, 10.059, 16.182], [0.33, 6.544, 14.003], [3.24, 4.437, 18.039], [10.081, 5.272, 15.076], [1.858, 5.877, 13.352], [2.855, 8.526, 14.774], [4.163, 9.102, 12.37], [0.888, 0.352, 14.652], [2.182, 1.421, 12.941]]}, "notes_on_the_results": {"known_limit": "Where our DFT code holds a lanthanide's 4f shell in the core, it uses pslibrary's PAW files with an added f projector. That projector was set by agreement with VASP, so a repeat in VASP isn't wholly independent. "}, "run_times": ["melt and quench of 2 cells with the learned potential PET-MAD, 64 runs (167 atoms): 2,048 to 5,146 s each on 4 vCPUs (AMD EPYC, Intel Xeon).", "r²SCAN relaxation in our DFT code, 127 runs (167 atoms): 100 to 1,174 s each on 16 vCPUs (AMD EPYC, Intel Xeon).", "HSE06 single point in our DFT code, 4 runs (167 atoms): 507 to 1,115 s each on 16 vCPUs (AMD EPYC, Intel Xeon)."]}